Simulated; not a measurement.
{"formula": "MgMnV5O12", "space_group": "P1", "property": "band gap", "method": {"name": "HSE06, without phonons or spin–orbit coupling", "program": "dft", "known_error": "In our tests on 44 magnetic insulators of 3d metals, HSE06 missed the measured gap, mostly an edge of absorption, by 0.7 eV on average, and was usually too wide."}, "notes": ["The least direct gap is taken within one spin.", "HSE06's band edges were sought on its k-mesh, at points where the ground state's bands lie at or near their edges, and where its own levels pointed to a narrower gap. So a place that symmetry doesn't fix is usually taken from those bands, and is only rough.", "HSE06 can hold up moments and open a false gap in a compound that is really a metal, as many with one d electron or a mixed valence are.", "Coordinates of k are in the reciprocal axes of the conventional cell.", "The remaining notes are on the crystal's structure and ground state.", "r²SCAN+U can choose the wrong magnetic order, or give one to a crystal that really has none."], "values": {"band_gap_eV": 1.79, "gap_type": "indirect", "valence_top_at": "zone-boundary point k = (0, 0.5, 0)", "conduction_bottom_at": "near k = (0.11, 0.24, −0.26)", "least_direct_gap_eV": 1.86, "least_direct_gap_at": "zone-boundary point k = (0, 0.5, 0)", "sizes_of_the_largest_moments_within_atomic_spheres_μB": {"Mn": 4.13, "V": 1.44}}, "structure": {"cell": {"a": 5.445, "b": 6.962, "c": 6.969, "alpha": 75.35, "beta": 71.5, "gamma": 71.47}, "sites": [["Mg", "1a", -0.0058, 0.0055, -0.0047], ["Mn", "1a", 0.9957, 0.6193, 0.381], ["V", "1a", 0.0057, 0.5415, 0.8983], ["V", "1a", 0.4973, 0.8084, 0.1947], ["V", "1a", 0.4878, 0.3426, 0.1075], ["V", "1a", 0.5294, 0.8782, 0.6647], ["V", "1a", 0.9868, 0.1007, 0.4675], ["O", "1a", 0.0665, 0.3226, 0.3292], ["O", "1a", 0.0917, 0.9318, 0.2925], ["O", "1a", 0.1359, 0.0214, 0.6691], ["O", "1a", 0.3526, 0.458, 0.8812], ["O", "1a", 0.4098, 0.8645, 0.9328], ["O", "1a", 0.4191, 0.5409, 0.2496], ["O", "1a", 0.5643, 0.7535, 0.463], ["O", "1a", 0.5705, 0.0731, 0.143], ["O", "1a", 0.6491, 0.121, 0.5611], ["O", "1a", 0.8591, 0.326, 0.9735], ["O", "1a", 0.8981, 0.6897, 0.6759], ["O", "1a", 0.9002, 0.7203, 0.0768]], "relaxed_in": "r²SCAN+U (U = 1.7 eV on Mn and 1 eV on V)", "starting_structure": "a calculated one from the Materials Project"}, "ground_state": {"method": "r²SCAN+U", "program": "dft", "energy_above_hull_meV_per_atom": 76, "band_gap_eV": 0.44, "magnetic_order": "ferromagnetic"}, "notes_on_the_results": {"notes": ["Both edges belong to the majority spin."]}, "run_times": {"this_property": ["HSE06 single point with band energies (19 atoms, 36 k-points, bands at 10 k-points, spin-polarised): 1.9 min on 16 vCPUs (AMD EPYC)."]}}